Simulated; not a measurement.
{"formula": "Ni3Ir2Pt2", "space_group": "C2/m", "property": "electric field gradients and quadrupole couplings", "method": {"name": "r²SCAN", "program": "our DFT code", "known_error": "These runs use our DFT code's usual PAW data, as the ground state did."}, "notes": ["The gradients are for atoms at rest. Vzz is the tensor's principal value of largest size. A coupling is the size of eQVzz/h, for the isotope's tabulated quadrupole moment Q (Stone, IAEA, INDC(NDS)-0833, 2021). A site's number counts its element's sites in the structure's order.", "Spin–orbit coupling is left out, which can move the gradients at and beside Ir and Pt. In our tests it moved some heavy elements' by next to nothing, and Bi's in Bi₂Se₃ by over half.", "We haven't compared a gradient at Pt with measurement, so the known error doesn't cover it.", "The gradients are those of the magnetic state, whose order, uneven filling of the orbitals or slight distortion can give a site a gradient or an asymmetry that the structure's symmetry forbids. Where it makes a site's atoms differ, the largest is given. An NQR line leaves out the hyperfine field of that order, which would split it.", "The remaining notes are on the crystal's structure and ground state.", "r²SCAN can give a metal moments that are too large, or that the real one lacks, and can choose the wrong order."], "caution": "Some of these results are doubtful; see the notes after them.", "structure": {"cell": {"a": 8.446, "b": 3.761, "c": 5.882, "beta": 98.62}, "sites": [["Ni", "2a", 0, 0, 0], ["Ni", "4i", 0.2885, 0, 0.8564], ["Ir", "4i", 0.1435, 0, 0.4293], ["Pt", "4i", 0.4244, 0, 0.2663]], "relaxed_in": "r²SCAN", "starting_structure": "a calculated one from the Alexandria database"}, "values": {"sites": {"Ni1": {"Vzz_1e21_V_per_m2": -2.28, "asymmetry": 0.2, "isotope": "61Ni", "quadrupole_coupling_size_MHz": 8.93, "highest_NQR_line_MHz": 4.49}, "Ni2": {"Vzz_1e21_V_per_m2": 1.04, "asymmetry": 0.1, "isotope": "61Ni", "quadrupole_coupling_size_MHz": 4.08, "highest_NQR_line_MHz": 2.04}, "Ir": {"Vzz_1e21_V_per_m2": -2.4, "asymmetry": 0.42, "Vzz_axis": "towards a neighbouring Ni", "isotope": "191Ir", "quadrupole_coupling_size_MHz": 47.4, "highest_NQR_line_MHz": 24.4}, "Pt": {"Vzz_1e21_V_per_m2": 2.48, "asymmetry": 0.03}}}, "ground_state": {"method": "r²SCAN", "program": "our DFT code", "energy_above_hull_meV_per_atom": 83, "magnetic_order": "ferromagnetic"}, "notes_on_the_results": {"notes": ["By Löwdin's projections in our DFT code, Ir's d orbitals hold 7.95 electrons, and dxy + dx²−y² − (dxz + dyz)/2 − dz² is −0.11, with z along the axis of Vzz. These counts move charge from anions to cations, so they compare only between sites with like neighbours, and to about 0.03 electron. A positive imbalance makes Vzz more positive, but uneven p orbitals, which aren't counted, often outweigh it.", "The gradient at Pt is what is left of large parts that cancel.", "The gradient at Ir is less sure than the known error says.", "The gradient at Ni1 and Ni2 is less sure than the known error says. In our repeats of gradients over 0.3 × 10²¹ V/m² that passed our other checks, our DFT code's and VASP's sizes differed by over a quarter at 17 of 48 sites of Ni, against 4% of the sites of most other elements.", "At Ni1, Ni2 and Pt, a coarser mesh of k-points may change the gradient by up to a quarter, or by 0.04 × 10²¹ V/m² where it is small."]}, "run_times": {"this_property": ["Our DFT code, r²SCAN single point with electric field gradients (7 atoms, 4,608 k-points, spin-polarised): 3.7 min on 16 vCPUs (Intel Xeon).", "Our DFT code, r²SCAN single point with electric field gradients on a coarser k-mesh as a check (7 atoms, 2,160 k-points, spin-polarised): 2.6 min on 16 vCPUs (Intel Xeon).", "Our DFT code, r²SCAN single point (7 atoms, 1,296 k-points, spin-polarised): 90 s on 16 vCPUs (AMD EPYC).", "Together these used 2.1 vCPU-hours."]}}